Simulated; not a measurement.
{"formula": "WSe2", "space_group": "P6_3/mmc", "property": "a dopant's or impurity's charge states, levels and formation energy", "of": {"defect": "Ru on W's site"}, "series": ["Guests on W's site in WSe2 (P6_3/mmc)", "Ru on W's site in different crystals"], "results": {"r²SCAN+rVV10": {"method": {"name": "r²SCAN+rVV10 supercell at one k-point, searched from several starting structures in PBEsol, corrected for its size, and set against HSE06's band edges, with the energies of the states that are stable or nearly so from a larger supercell of 114 atoms at four k-points", "program": "VASP 6.6.1 for the supercells and the alignment of the band edges, and our DFT code for the host's permittivities, gap in HSE06 and competing phases, with our own scripts for the search, the relaxations and the size correction", "known_error": "As it's run here, against 33 measured levels of 4d and 5d metals on a site (21 in Si or Ge), this method was 0.18 eV off on average, or 14% of the gap (35% at worst), and mostly too high, where guessing mid-gap is 26% off. Any that it didn't find in the gap (5) count as at its edge. That passed our mark. The tests of the method as it's run here weren't blind: the calculation, and our rules for which values count, were refined after results on those cases had been seen, though nothing was fitted to them. Formation energies were checked only for 8 interstitial 3d metals in Si, and were 0.43 eV (16%) from measured ones on average, and mostly too low.", "formation_energies": "They are VASP's, all raised by 0.02 eV, which is our DFT code's difference from it on single points at a charge of 0, each with its own elements. That is because VASP's PAW files here are lighter."}, "values": {"host_band_gap_in_HSE06_eV": 1.5, "stable_charges": [2, 1, 0, -1], "transition_levels": [{"charges": "+2/+1", "above_valence_band_eV": 0.26, "below_conduction_band_eV": 1.25}, {"charges": "+1/0", "above_valence_band_eV": 0.64, "below_conduction_band_eV": 0.86}, {"charges": "0/-1", "above_valence_band_eV": 1.27, "below_conduction_band_eV": 0.24}], "formation_energy_with_fermi_level_at_valence_band_top_eV": {"+2": 0.94, "+1": 1.2, "0": 1.84, "-1": 3.1}, "formation_energy_with_fermi_level_in_mid_gap_eV": 1.84, "growth_for_these_energies": {"favours_the_defect": "most", "chemical_potentials_from_elements_at_0_K_eV": {"Ru": 0.0, "W": -0.19}, "in_equilibrium_with": ["solid RuSe₂ from the Materials Project"]}, "unpaired_electrons": {"+2": 0, "+1": 1, "0": 0, "-1": 1}, "capture_of_a_carrier": {"check_of_the_relaxation_energy": {"method": "r²SCAN+rVV10 in VASP, on its own structures, corrected for each cell's size", "in_the_first_supercell_at_one_k_point_eV": 0.15, "in_114_atoms_with_four_k_points_eV": 0.16}, "charge_before": 1, "captures": "electron", "zero_phonon_line_eV": 0.86, "relaxation_energy_eV": 0.15, "mean_phonon_energy_meV": 18, "huang_rhys_factor": 8.2, "classical_barrier_to_nonradiative_capture_eV": 0.88, "emission_peak_if_radiative_eV": 0.72, "emission_width_at_300_K_eV": 0.21}}, "bader_charges": {"method": "Bader's partition of r²SCAN+rVV10's density in our DFT code, on VASP's structures and spins, in units of e. They are usually much smaller than formal charges.", "by_the_cell's_charge": {"+2": {"guest": 0.35, "atom_that_it_replaces": 1.18, "nearest_neighbours": [{"element": "Se", "count": 6, "mean_charge": -0.39, "in_the_perfect_crystal": -0.59}]}, "+1": {"guest": 0.36, "atom_that_it_replaces": 1.18, "nearest_neighbours": [{"element": "Se", "count": 6, "mean_charge": -0.42, "in_the_perfect_crystal": -0.59}]}, "0": {"guest": 0.33, "atom_that_it_replaces": 1.18, "nearest_neighbours": [{"element": "Se", "count": 6, "mean_charge": -0.46, "in_the_perfect_crystal": -0.59}]}, "−1": {"guest": 0.34, "atom_that_it_replaces": 1.18, "nearest_neighbours": [{"element": "Se", "count": 6, "mean_charge": -0.5, "in_the_perfect_crystal": -0.59}]}}}, "second_code": {"method": "Our DFT code repeated the stable states in r²SCAN+rVV10 as single points on VASP's structures and spins, with its own PAW files and its own energies of the elements. It then searched each for a lower electronic state, with the spin free and the atoms held. The structures, the band edges, any change in a larger supercell and any hydrogen-like estimate are taken from the first calculation, so those aren't checked.", "levels_above_valence_band": {"(+2/+1)": {"VASP_eV": 0.26, "dft_eV": 0.26, "difference_as_percent_of_the_gap": 0.1}, "(+1/0)": {"VASP_eV": 0.64, "dft_eV": 0.65, "difference_as_percent_of_the_gap": 0.3}, "(0/−1)": {"VASP_eV": 1.27, "dft_eV": 1.27, "difference_as_percent_of_the_gap": 0.4}}, "formation_energy_from_the_elements_in_mid_gap": {"VASP_eV": 2.01, "dft_eV": 2.03, "difference_as_percent": 1.1}, "search_by_charge": {"+2": "It found no state more than 0.05 eV lower.", "+1": "It found no state more than 0.05 eV lower.", "0": "It found no state more than 0.05 eV lower.", "−1": "It found no state more than 0.05 eV lower."}}, "g0w0": {"method": "Our DFT code ran G₀W₀ from r²SCAN, without spin–orbit coupling, on the host's own cell, with a k-mesh of 5×5×2, and on the defect's closed shells, with the supercell's 54 sites and one k-point. A closed shell's quasiparticle gives the level with the atoms held, and our own code corrects that for the cell's size, taking its charge as a point. It also adds the change that treating the layers as dielectric slabs makes to r²SCAN+rVV10's level in that cell. VASP's energy of the relaxation that follows is added where an electron leaves, and subtracted where one arrives. A level that takes several electrons at once is the mean of its steps. These levels weren't converged in the cell's size or checked against measurements, and a d or f level can depend strongly on the functional from which G₀W₀ starts.", "host's_gap_eV": 1.48, "levels": {"(+2/+1)": {"r²SCAN+rVV10's_level_as_percent_of_HSE06's_gap": 17, "G₀W₀'s_level_above_its_valence_band_eV": 0.17, "as_percent_of_its_gap": 11, "steps": [{"from_charge": 2, "to_charge": 1, "G₀W₀'s_level_with_the_atoms_held_eV": 0.28, "r²SCAN+rVV10's_relaxation_energy_eV": 0.13, "change_in_a_larger_supercell_eV": 0.02}]}, "(+1/0)": {"r²SCAN+rVV10's_level_as_percent_of_HSE06's_gap": 43, "G₀W₀'s_level_above_its_valence_band_eV": 0.63, "as_percent_of_its_gap": 43, "steps": [{"from_charge": 0, "to_charge": 1, "G₀W₀'s_level_with_the_atoms_held_eV": 0.46, "r²SCAN+rVV10's_relaxation_energy_eV": 0.14, "change_in_a_larger_supercell_eV": 0.03}]}, "(0/−1)": {"r²SCAN+rVV10's_level_as_percent_of_HSE06's_gap": 84, "G₀W₀'s_level_above_its_valence_band_eV": 1.28, "as_percent_of_its_gap": 86, "steps": [{"from_charge": 0, "to_charge": -1, "G₀W₀'s_level_with_the_atoms_held_eV": 1.41, "r²SCAN+rVV10's_relaxation_energy_eV": 0.07, "change_in_a_larger_supercell_eV": -0.05}]}}}}, "HSE06": {"method": {"name": "HSE06 supercell at one k-point, with the atoms relaxed from where r²SCAN+rVV10 left them after a search in PBEsol, and corrected for its size, with r²SCAN+rVV10's changes of energy in a larger supercell of 114 atoms at four k-points", "program": "Our DFT code, after the semilocal runs in VASP 6.6.1, with our own scripts for the search, the relaxations and the size correction", "known_error": "As it's run here, against 33 measured levels of 4d and 5d metals on a site (21 in Si or Ge), this method was 0.12 eV off on average, or 10% of the gap (32% at worst), and mostly too high, where guessing mid-gap is 26% off. Any that it didn't find in the gap (6) count as at its edge. That passed our mark. The tests of the method as it's run here weren't blind: the calculation, and our rules for which values count, were refined after results on those cases had been seen, though nothing was fitted to them."}, "values": {"host_band_gap_eV": 1.51, "stable_charges": [2, 1, 0, -1], "transition_levels": [{"charges": "+2/+1", "above_valence_band_eV": 0.17, "below_conduction_band_eV": 1.34}, {"charges": "+1/0", "above_valence_band_eV": 0.52, "below_conduction_band_eV": 0.99}, {"charges": "0/-1", "above_valence_band_eV": 1.22, "below_conduction_band_eV": 0.29}]}}, "DD-RSH-CAM": {"method": {"name": "DD-RSH-CAM supercell at one k-point, with the atoms relaxed from where r²SCAN+rVV10 left them after a search in PBEsol, and corrected for its size, with r²SCAN+rVV10's changes of energy in a larger supercell of 114 atoms at four k-points", "program": "Our DFT code, after the semilocal runs in VASP 6.6.1, with our own scripts for the search, the relaxations and the size correction", "known_error": "As it's run here, against 31 measured levels of 4d and 5d metals on a site (21 in Si or Ge), this method was 0.17 eV off on average, or 13% of the gap (32% at worst), and mostly too high, where guessing mid-gap is 25% off. Any that it didn't find in the gap (6) count as at its edge. That passed our mark. It gave no value for 2 more. The tests of the method as it's run here weren't blind: the calculation, and our rules for which values count, were refined after results on those cases had been seen, though nothing was fitted to them."}, "values": {"host_band_gap_eV": 1.51, "stable_charges": [2, 1, 0, -1], "transition_levels": [{"charges": "+2/+1", "above_valence_band_eV": 0.17, "below_conduction_band_eV": 1.34}, {"charges": "+1/0", "above_valence_band_eV": 0.54, "below_conduction_band_eV": 0.97}, {"charges": "0/-1", "above_valence_band_eV": 1.19, "below_conduction_band_eV": 0.32}], "capture_of_a_carrier": {"check_of_the_relaxation_energy": {"method": "r²SCAN+rVV10 in VASP, on its own structures, corrected for each cell's size", "in_the_first_supercell_at_one_k_point_eV": 0.15, "in_114_atoms_with_four_k_points_eV": 0.16}, "charge_before": 1, "captures": "electron", "zero_phonon_line_eV": 0.97, "relaxation_energy_eV": 0.17, "mean_phonon_energy_meV": 17, "huang_rhys_factor": 9.7, "classical_barrier_to_nonradiative_capture_eV": 0.96, "emission_peak_if_radiative_eV": 0.8, "emission_width_at_300_K_eV": 0.22}}}}, "formation_energy_from_the_elements_in_mid_gap": {"about": "The guest comes from its element at 0 K, and any atom that it replaces returns to its own, so no compound limits their chemical potentials. The Fermi level is in the middle of HSE06's gap, and each method has its own lowest charge there. The elements have r²SCAN's structures and magnetic orders in each method, but for weak moments and moves worth under 0.05 eV, and any change that r²SCAN found in a larger supercell is added in each. Unless it's noted otherwise, the r²SCAN and rev-vdW-DF2 values are VASP's, shifted by our DFT code's difference from it on single points in r²SCAN. The HSE06 value comes from the same code and supercells as its levels, with no dispersion forces. The rev-vdW-DF2 value comes from single points in VASP on r²SCAN's structures and spins, at each charge within 0.5 eV of the lowest in r²SCAN. HSE06's and rev-vdW-DF2's formation energies haven't been checked against measurements. HSE06's value rests on elemental Ru and W, and a hybrid is poorly suited to a metal with partly filled d bands.", "r²SCAN+rVV10": {"program": "VASP, shifted towards our DFT code", "charge": 0, "energy_eV": 2.03}, "HSE06": {"program": "our DFT code", "charge": 0, "energy_eV": 1.8, "by_charge_with_fermi_level_at_valence_band_top_eV": {"+2": 1.11, "+1": 1.28, "0": 1.8, "−1": 3.02}}, "rev-vdW-DF2": {"program": "VASP, shifted towards our DFT code", "charge": 0, "energy_eV": 1.98}, "agreement": {"on_the_sign": "they agree", "spread_eV": 0.23, "spread_as_percent_of_the_mean_size": 12}}, "explaining_quantities": {"about": "These are for the first supercell, and the charges that came out stable, except those whose energy is only an estimate. Each functional relaxes from the last one's structure, and stops once it's predicted to gain under 8 meV more (16 in r²SCAN, after its first step), so distances may be a few hundredths of an Å off its own minimum, or still the last one's. One k-point can split bonds that should be equal, by as much as 6% for a soft centre in a narrow gap, and so a splitting of that size doesn't show a real distortion. A guest's move off its site may be false too. Orbitals are Kohn–Sham ones at the supercell's one k-point, which misses the band edges, and count from that functional's own valence-band top with no correction for the cell's charge, so they aren't transition levels. The nearest atoms needn't all be bonded.", "host_band_edges_on_r²SCAN+rVV10's_structure_with_the_mean_potentials_aligned": {"r²SCAN+rVV10": {"valence_band_top_eV": 0.0, "conduction_band_bottom_eV": 1.12}, "HSE06": {"valence_band_top_eV": -0.2, "conduction_band_bottom_eV": 1.3}}, "host_static_permittivity_in_r²SCAN_principal_values": [6.3, 14.6, 14.6], "r²SCAN+rVV10": {"moments_and_shares": "within VASP's atomic spheres", "nearest_atoms_of_the_replaced_atom_Å": {"Se": [2.52, 2.52, 2.53, 2.53, 2.53, 2.53]}, "by_charge": {"+2": {"no_atom_moved_in_this_functional": true, "nearest_atoms_Å": {"Se": [2.49, 2.49, 2.5, 2.5, 2.5, 2.51]}, "guest_off_its_site_Å": 0.0, "largest_move_of_a_host_atom_Å": 0.04, "the_cell's_moment_μB": 0, "highest_filled_orbital": {"eV": -0.27, "percent_on_the_guest": 2}, "lowest_empty_orbital": {"eV": 0.11, "percent_on_the_guest": 24}}, "+1": {"no_atom_moved_in_this_functional": true, "nearest_atoms_Å": {"Se": [2.46, 2.46, 2.5, 2.5, 2.51, 2.51]}, "guest_off_its_site_Å": 0.16, "largest_move_of_a_host_atom_Å": 0.1, "the_cell's_moment_μB": 1, "moment_on_the_guest_μB": 0.3, "highest_filled_orbital": {"eV": -0.02, "percent_on_the_guest": 23}, "lowest_empty_orbital": {"eV": 0.44, "percent_on_the_guest": 26}}, "0": {"nearest_atoms_Å": {"Se": [2.43, 2.43, 2.52, 2.52, 2.53, 2.53]}, "guest_off_its_site_Å": 0.3, "largest_move_of_a_host_atom_Å": 0.15, "the_cell's_moment_μB": 0, "highest_filled_orbital": {"eV": 0.36, "percent_on_the_guest": 23}, "lowest_empty_orbital": {"eV": 1.08, "percent_on_the_guest": 25}}, "-1": {"no_atom_moved_in_this_functional": true, "nearest_atoms_Å": {"Se": [2.44, 2.44, 2.5, 2.5, 2.52, 2.52]}, "guest_off_its_site_Å": 0.31, "largest_move_of_a_host_atom_Å": 0.16, "the_cell's_moment_μB": 1, "moment_on_the_guest_μB": 0.29, "highest_filled_orbital": {"eV": 1.06, "percent_on_the_guest": 22}, "lowest_empty_orbital": {"eV": 1.38, "percent_on_the_guest": 20}}}}, "HSE06": {"moments_and_shares": "Hirshfeld's and Voronoi's, in our DFT code", "nearest_atoms_of_the_replaced_atom_Å": {"Se": [2.52, 2.52, 2.52, 2.52, 2.52, 2.52]}, "by_charge": {"+2": {"nearest_atoms_Å": {"Se": [2.48, 2.48, 2.49, 2.49, 2.49, 2.49]}, "guest_off_its_site_Å": 0.0, "largest_move_of_a_host_atom_Å": 0.04, "the_cell's_moment_μB": 0, "highest_filled_orbital": {"eV": -0.29, "percent_on_the_guest": 1}, "lowest_empty_orbital": {"eV": 0.41, "percent_on_the_guest": 19}}, "+1": {"no_atom_moved_in_this_functional": true, "nearest_atoms_Å": {"Se": [2.45, 2.45, 2.5, 2.5, 2.5, 2.51]}, "guest_off_its_site_Å": 0.16, "largest_move_of_a_host_atom_Å": 0.1, "the_cell's_moment_μB": 1, "moment_on_the_guest_μB": 0.26, "highest_filled_orbital": {"eV": -0.19, "percent_on_the_guest": 13}, "lowest_empty_orbital": {"eV": 0.79, "percent_on_the_guest": 20}}, "0": {"nearest_atoms_Å": {"Se": [2.42, 2.42, 2.51, 2.51, 2.51, 2.52]}, "guest_off_its_site_Å": 0.31, "largest_move_of_a_host_atom_Å": 0.16, "the_cell's_moment_μB": 0, "highest_filled_orbital": {"eV": 0.18, "percent_on_the_guest": 13}, "lowest_empty_orbital": {"eV": 1.48, "percent_on_the_guest": 19}}, "-1": {"nearest_atoms_Å": {"Se": [2.43, 2.43, 2.49, 2.5, 2.51, 2.51]}, "guest_off_its_site_Å": 0.31, "largest_move_of_a_host_atom_Å": 0.17, "the_cell's_moment_μB": 1, "moment_on_the_guest_μB": 0.28, "highest_filled_orbital": {"eV": 1.04, "percent_on_the_guest": 15}, "lowest_empty_orbital": {"eV": 1.84, "percent_on_the_guest": 12}}}}, "DD-RSH-CAM": {"moments_and_shares": "Hirshfeld's and Voronoi's, in our DFT code", "nearest_atoms_of_the_replaced_atom_Å": {"Se": [2.52, 2.52, 2.52, 2.52, 2.52, 2.52]}, "by_charge": {"+2": {"nearest_atoms_Å": {"Se": [2.48, 2.48, 2.49, 2.49, 2.49, 2.49]}, "guest_off_its_site_Å": 0.0, "largest_move_of_a_host_atom_Å": 0.04, "the_cell's_moment_μB": 0, "highest_filled_orbital": {"eV": -0.29, "percent_on_the_guest": 1}, "lowest_empty_orbital": {"eV": 0.46, "percent_on_the_guest": 18}}, "+1": {"nearest_atoms_Å": {"Se": [2.45, 2.45, 2.49, 2.49, 2.5, 2.5]}, "guest_off_its_site_Å": 0.16, "largest_move_of_a_host_atom_Å": 0.1, "the_cell's_moment_μB": 1, "moment_on_the_guest_μB": 0.3, "highest_filled_orbital": {"eV": -0.18, "percent_on_the_guest": 11}, "lowest_empty_orbital": {"eV": 0.82, "percent_on_the_guest": 19}}, "0": {"nearest_atoms_Å": {"Se": [2.42, 2.42, 2.51, 2.51, 2.51, 2.51]}, "guest_off_its_site_Å": 0.3, "largest_move_of_a_host_atom_Å": 0.16, "the_cell's_moment_μB": 0, "highest_filled_orbital": {"eV": 0.2, "percent_on_the_guest": 12}, "lowest_empty_orbital": {"eV": 1.48, "percent_on_the_guest": 18}}, "-1": {"nearest_atoms_Å": {"Se": [2.43, 2.43, 2.49, 2.49, 2.51, 2.51]}, "guest_off_its_site_Å": 0.3, "largest_move_of_a_host_atom_Å": 0.16, "the_cell's_moment_μB": 1, "moment_on_the_guest_μB": 0.32, "highest_filled_orbital": {"eV": 0.98, "percent_on_the_guest": 13}, "lowest_empty_orbital": {"eV": 1.83, "percent_on_the_guest": 12}}}}}, "structure": {"host": {"relaxed_in": "r²SCAN+rVV10", "relaxed_by": "our DFT code", "cell": {"a": 3.3, "c": 13.151}, "sites": [["W", "2c", "1/3", "2/3", 0.25], ["Se", "4f", "1/3", "2/3", 0.6234]], "starting_structure": "a measured one from the Crystallography Open Database"}, "defect_in_r²SCAN+rVV10": {"supercell_vectors_Å": [[9.9, 0.0, 0.0], [4.95, 8.574, 0.0], [0.0, 0.0, 13.151]], "the_16_nearest_atoms_from_the_guest_by_charge_Å": {"+2": [["Se", -1.62, -0.94, 1.64], ["Se", -1.62, -0.94, -1.64], ["Se", 0.0, 1.9, 1.63], ["Se", 1.63, -0.95, -1.63], ["Se", 0.0, 1.9, -1.64], ["Se", 1.65, -0.95, 1.63], ["W", -3.3, 0.0, 0.0], ["W", 3.3, 0.0, 0.0], ["W", -1.65, -2.86, 0.0], ["W", 1.65, 2.86, -0.01], ["W", -1.66, 2.88, 0.0], ["W", 1.67, -2.88, 0.0], ["Se", -3.29, 1.91, 1.66], ["Se", -3.29, 1.91, -1.67], ["Se", 0.01, -3.81, -1.67], ["Se", 0.01, -3.81, 1.66]], "+1": [["Se", 0.01, 1.81, 1.67], ["Se", 0.01, 1.81, -1.67], ["Se", -1.58, -1.11, 1.6], ["Se", -1.58, -1.11, -1.6], ["Se", 1.59, -1.11, -1.59], ["Se", 1.59, -1.11, 1.6], ["W", 1.64, 2.73, 0.0], ["W", -1.63, 2.74, 0.0], ["W", -3.29, -0.16, 0.0], ["W", 3.3, -0.16, 0.0], ["W", -1.64, -3.09, 0.0], ["W", 1.65, -3.1, 0.0], ["Se", -3.27, 1.74, 1.66], ["Se", -3.27, 1.74, -1.66], ["Se", 3.3, 1.74, 1.66], ["Se", 3.3, 1.74, -1.66]], "0": [["Se", 0.01, 1.73, -1.71], ["Se", 0.01, 1.73, 1.71], ["Se", -1.53, -1.25, 1.57], ["Se", -1.53, -1.25, -1.57], ["Se", 1.54, -1.25, -1.57], ["Se", 1.54, -1.25, 1.57], ["W", -1.6, 2.62, 0.0], ["W", 1.62, 2.62, 0.0], ["W", 3.28, -0.32, 0.0], ["W", -3.29, -0.31, 0.0], ["W", -1.61, -3.28, 0.0], ["W", 1.61, -3.28, 0.0], ["Se", -3.26, 1.59, 1.65], ["Se", -3.26, 1.59, -1.65], ["Se", 3.28, 1.59, 1.65], ["Se", 3.28, 1.59, -1.65]], "-1": [["Se", 0.02, 1.73, 1.72], ["Se", 0.02, 1.73, -1.72], ["Se", -1.52, -1.25, -1.54], ["Se", -1.52, -1.25, 1.55], ["Se", 1.56, -1.23, -1.54], ["Se", 1.57, -1.23, 1.54], ["W", -1.6, 2.6, 0.0], ["W", 1.64, 2.59, 0.0], ["W", -3.33, -0.34, 0.0], ["W", 3.38, -0.35, 0.0], ["W", -1.6, -3.3, 0.0], ["W", 1.64, -3.29, 0.0], ["Se", -3.25, 1.59, 1.64], ["Se", -3.25, 1.58, -1.64], ["Se", 3.3, 1.58, 1.64], ["Se", 3.3, 1.57, -1.64]]}}}, "notes": {"on all the methods": ["Charges from +2 to −4 were calculated, in a supercell of 54 atoms whose images lie 9.9 Å apart. There, at one mean-value k-point, away from Γ, VASP relaxed 76 defect structures with PBEsol, and then, with r²SCAN+rVV10, the best at each charge that the defect held. A relaxation stops, often at its first step in the second functional, once it is predicted to gain under 4 meV more in the first or 8 meV in the second (16 after its first step), and that gain is counted. One that runs out of steps may have up to 50 meV left. The size correction (after Kumagai and Oba) uses a static permittivity of 6.4 to 14.6 by axis. That correction takes the crystal as uniform, and served for the search's comparisons of sites, structures and spins in PBEsol and r²SCAN+rVV10, and for relaxation energies. For the formation energies and levels it was then replaced, in each functional and supercell, by a like correction for a Gaussian charge in a stack of dielectric slabs, one for each layer, with 0.7 Å of vacuum between them and the same overall permittivities. That includes a dipole across the nearest gap between layers, whose size was matched to the far atoms' potentials. None of the tests against measurements used the slabs. Of the structures in PBEsol, 44 began from random distortions, at charges of +2, +1, 0, −1 and −2. Where PBEsol left other forms near the best there, the lowest few were relaxed in r²SCAN+rVV10 too. Last, two in PBEsol began from the best structure of a nearby charge. That stage found no clearly lower state that is counted.", "Only the nearest neighbours are listed, so longer bonds may be left out.", "Every value leaves out spin–orbit coupling, which in r²SCAN+rVV10 narrows the host's gap by 0.08 eV (7%).", "The host was relaxed with its symmetry kept. On a coarser k-mesh that both codes took, VASP's gap with the supercell's PAW files differs from our DFT code's in HSE06 by +0.019 eV (+1.3%), and in DD-RSH-CAM by +0.040 eV (+2.7%).", "DD-RSH-CAM's share of exact exchange comes from the electronic permittivity in r²SCAN, and wasn't made self-consistent. Fitted to the screening in the random-phase approximation on r²SCAN's bands, its inverse range is 1.36 Å⁻¹.", "The search can still miss a lower structure. In 91 settled defects of a random sample, twelve further random starting structures at each charge that they held lowered the least energy at some Fermi level by over 0.1 eV in 11, in r²SCAN's first supercell. The median of those falls was 0.4 eV (17% of the gap), and the largest 1.9 eV. Counting unstable charges too, 27 of 424 states fell by over 0.1 eV. This record's values include no such further random structures.", "To scale any error here, 0.1 eV is 6.7% of this crystal's gap in HSE06. The tests and other runs of ours that the methods' notes cite mostly used earlier builds of the programs."], "on r²SCAN+rVV10": ["Aligned by the mean electrostatic potential, HSE06's valence-band top lies 0.20 eV below r²SCAN+rVV10's, and its conduction-band bottom 0.18 eV above r²SCAN+rVV10's, whose gap is 1.12 eV with the supercell's settings. Unless it is said below, a deep level stays put while those edges move, so its depth changes by that edge's shift.", "With r²SCAN+rVV10, VASP also relaxed the states that are stable or nearly so in a larger supercell, of 114 atoms whose images lie 14.4 Å apart, and corrected them likewise. That changed their energies by +0.11 eV at +2, +0.13 eV at +1, +0.16 eV at 0, +0.11 eV at −1 and +0.09 eV at −2. In that cell they and the perfect crystal were last relaxed with four k-points in place of one, which by itself changed their energies by up to 0.05 eV. The results include those changes, while the structures and the relaxation that follows a capture are the first cell's. Any other charge takes the change of the nearest one that was repeated. Counting from the valence-band top, the first cell alone gave (+2/+1) at 0.23 eV; (+1/0) at 0.61 eV; (0/−1) at 1.32 eV. A still larger cell might move the formation energy by up to as much again, either way.", "At a charge of −1, with one unpaired electron and 74% of the atoms' spin on one Ru and two W, it has 6 Se at 2.44 to 2.52 Å, where W had 6 Se at 2.53 Å, and lies 0.3 Å off the site. At a charge of 0, it has 6 Se at 2.43 to 2.53 Å, where W had 6 Se at 2.53 Å, and lies 0.3 Å off the site. At a charge of +1, with one unpaired electron and 80% of the atoms' spin on two W and one Ru, it has 6 Se at 2.46 to 2.51 Å, where W had 6 Se at 2.53 Å. At a charge of +2, it has 6 Se at 2.50 Å, where W had 6 Se at 2.53 Å.", "At a charge of +1 the defect can capture an electron from the conduction-band bottom, which frees 0.86 eV. The atoms then move, by 2.6 amu^½ Å in mass-weighted distance, and give 0.15 eV to phonons, so the emission peaks at 0.72 eV. By the forces that set off that motion, the phonons' mean energy is 18 meV, and so the Huang–Rhys factor is 8.2. That makes the band 0.12 eV wide at half its height in the cold, and 0.21 eV at 300 K. The two states' parabolas cross 0.88 eV up, which is the classical barrier to capture without light. Any error in HSE06's gap passes into these energies. Stiff modes rule the phonons' mean energy, so the Huang–Rhys factor is a lower bound. This isn't the light of a transition within Ru's own d or f shells, which wasn't calculated. In our tests of an earlier version of this method in GaN, emission peaks were 0.15 to 0.9 eV too low, or 4 to 26% of its gap.", "Each layer's mean position in its plane was held, since in a supercell one defect can make whole layers slide, as it couldn't in a large crystal. Where Ru has a partly filled d or f shell, its levels are less sure, since r²SCAN misplaces such a shell. That near the valence-band top, and at so high a charge, (+2/+1) may not lie in the gap at all, given the error of the correction for the cell's size. No sure result came of the search for a distortion that traps a hole at a charge of −2, so a lower state at a charge of −1 may have been missed.", "These numbers aren't settled, and are only for information. With the Fermi level at the valence-band top, the formation energy came out at 4.75 eV at a charge of −2.", "The chemical potentials rest on energies at 0 K in r²SCAN+rVV10, by our DFT code, of the elements, the host and any competing phases, each relaxed within its symmetry and searched for lower magnetic states in small cells. Those phases were picked from lists of known and predicted crystals by earlier calculations and learned potentials' estimates, so one may have been missed. Unmeasured cells that seem to be only the host with a little of the guest weren't counted.", "The formation energy depends only on the difference between the two chemical potentials, and other pairs may give the same."], "on HSE06": ["Our DFT code then relaxed the perfect cell and six of the defect's structures in HSE06, on the same lattice but without dispersion forces. The perfect cell's atoms moved by up to 0.01 Å, which gained 0.03 eV, and the defect's structures were given the same moves beforehand. The valence-band top and the gap of 1.51 eV are HSE06's by our DFT code for the crystal's own cell, whose atoms were relaxed likewise, but on a k-mesh and with its symmetry kept. That widened the gap by 0.01 eV.", "At each structure's end our DFT code searched for a lower electronic state, with the net spin free. The atoms were held in that search, so it can miss a state that is lower only once they have moved. For the states that count it found none more than 0.03 eV lower.", "With r²SCAN+rVV10, VASP also relaxed the states that are stable or nearly so in a larger supercell, of 114 atoms whose images lie 14.4 Å apart, and corrected them likewise. That changed their energies by +0.11 eV at +2, +0.13 eV at +1, +0.16 eV at 0, +0.11 eV at −1 and +0.09 eV at −2. In that cell they and the perfect crystal were last relaxed with four k-points in place of one, which by itself changed their energies by up to 0.05 eV. HSE06 wasn't run in that cell, and its energies at those charges are given the same changes. Any other charge takes the change of the nearest one that was repeated.", "As the Fermi level rises through the gap, the defect's charge goes from +2 to +1, then 0, then −1. (+2/+1) lies 0.17 eV above the valence-band top and 1.34 eV below the conduction-band bottom. (+1/0) lies 0.52 eV above the valence-band top and 0.99 eV below the conduction-band bottom. (0/−1) lies 1.22 eV above the valence-band top and 0.29 eV below the conduction-band bottom.", "Counting from the valence-band top, the study from r²SCAN+rVV10's energies, in HSE06's gap of 1.50 eV on r²SCAN's structure, has (+2/+1) at 0.25 eV; (+1/0) at 0.64 eV; (0/−1) at 1.27 eV.", "At a charge of −1, with one unpaired electron and 69% of the atoms' spin on two W and one Ru, it has 6 Se at 2.43 to 2.51 Å, where W had 6 Se at 2.52 Å, and lies 0.3 Å off the site. At a charge of 0, it has 6 Se at 2.42 to 2.52 Å, where W had 6 Se at 2.52 Å, and lies 0.3 Å off the site. At a charge of +1, with one unpaired electron and 75% of the atoms' spin on two W and one Ru, it has 6 Se at 2.45 to 2.51 Å, where W had 6 Se at 2.52 Å. At a charge of +2, it has 6 Se at 2.49 Å, where W had 6 Se at 2.52 Å.", "The defect's own relaxation in HSE06 gained 0.00 eV at +2, 0.00 eV at +1, 0.01 eV at 0, 0.01 eV at −1 and 0.01 eV at −2.", "At a charge of +1 the defect can capture an electron from the conduction-band bottom, which frees 0.99 eV. The atoms then move, by 2.8 amu^½ Å in mass-weighted distance, and give 0.19 eV to phonons, so the emission peaks at 0.80 eV. By the forces that set off that motion, the phonons' mean energy is 17 meV, and so the Huang–Rhys factor is 11. That makes the band 0.13 eV wide at half its height in the cold, and 0.24 eV at 300 K. The two states' parabolas cross 0.85 eV up, which is the classical barrier to capture without light. Any error in HSE06's gap passes into these energies. Stiff modes rule the phonons' mean energy, so the Huang–Rhys factor is a lower bound. This isn't the light of a transition within Ru's own d or f shells, which wasn't calculated. This hybrid's light, as it's calculated here, wasn't checked against measurement.", "Each layer's mean position in its plane was held, since in a supercell one defect can make whole layers slide, as it couldn't in a large crystal. Where Ru has a partly filled d or f shell, its levels are less sure, since its starting structures and spins come from semilocal functionals, and a hybrid too can misplace such a shell. That near the valence-band top, and at so high a charge, (+2/+1) may not lie in the gap at all, given the error of the correction for the cell's size. No sure result came of the search for a distortion that traps a hole at a charge of −2, so a lower state at a charge of −1 may have been missed."], "on DD-RSH-CAM": ["Our DFT code then relaxed the perfect cell and six of the defect's structures in DD-RSH-CAM, on the same lattice but without dispersion forces. The perfect cell's atoms moved by up to 0.01 Å, which gained 0.02 eV, and the defect's structures were given the same moves beforehand. The valence-band top and the gap of 1.51 eV are DD-RSH-CAM's by our DFT code for the crystal's own cell, whose atoms were relaxed likewise, but on a k-mesh and with its symmetry kept. That widened the gap by 0.01 eV. DD-RSH-CAM's share of exact exchange falls from 100% at short range to 8% at long range, which is the inverse of the crystal's electronic permittivity, and is half way between at 0.4 Å. Where a band edge is made of d levels whose shell isn't full, DD-RSH-CAM's gap can be far too wide: by 1 to 3 eV in the monoxides from MnO to NiO (Liu et al., 2020, J. Phys.: Condens. Matter 32, 015502). In our tests it is 0.7 eV too wide in TiO₂, whose shell is empty, and in LiCoO₂, whose cobalt has no moment, it is 6.5 eV where HSE06 gives 4.2.", "At each structure's end our DFT code searched for a lower electronic state, with the net spin free. The atoms were held in that search, so it can miss a state that is lower only once they have moved. For the states that count it found none more than 0.03 eV lower.", "With r²SCAN+rVV10, VASP also relaxed the states that are stable or nearly so in a larger supercell, of 114 atoms whose images lie 14.4 Å apart, and corrected them likewise. That changed their energies by +0.11 eV at +2, +0.13 eV at +1, +0.16 eV at 0, +0.11 eV at −1 and +0.09 eV at −2. In that cell they and the perfect crystal were last relaxed with four k-points in place of one, which by itself changed their energies by up to 0.05 eV. DD-RSH-CAM wasn't run in that cell, and its energies at those charges are given the same changes. Any other charge takes the change of the nearest one that was repeated.", "As the Fermi level rises through the gap, the defect's charge goes from +2 to +1, then 0, then −1. (+2/+1) lies 0.17 eV above the valence-band top and 1.34 eV below the conduction-band bottom. (+1/0) lies 0.54 eV above the valence-band top and 0.97 eV below the conduction-band bottom. (0/−1) lies 1.19 eV above the valence-band top and 0.32 eV below the conduction-band bottom.", "Counting from the valence-band top, the study from r²SCAN+rVV10's energies, in HSE06's gap of 1.5 eV, has (+2/+1) at 0.25 eV; (+1/0) at 0.64 eV; (0/−1) at 1.27 eV. That puts (+2/+1) 1.25 eV, (+1/0) 0.86 eV and (0/−1) 0.24 eV below HSE06's conduction-band bottom.", "At a charge of −1, with one unpaired electron and 70% of the atoms' spin on one Ru and two W, it has 6 Se at 2.43 to 2.51 Å, where W had 6 Se at 2.52 Å, and lies 0.3 Å off the site. At a charge of 0, it has 6 Se at 2.42 to 2.51 Å, where W had 6 Se at 2.52 Å, and lies 0.3 Å off the site. At a charge of +1, with one unpaired electron and 75% of the atoms' spin on two W and one Ru, it has 6 Se at 2.45 to 2.50 Å, where W had 6 Se at 2.52 Å. At a charge of +2, it has 6 Se at 2.49 Å, where W had 6 Se at 2.52 Å.", "The defect's own relaxation in DD-RSH-CAM gained 0.01 eV at +2, 0.01 eV at +1, 0.01 eV at 0, 0.01 eV at −1 and 0.01 eV at −2.", "At a charge of +1 the defect can capture an electron from the conduction-band bottom, which frees 0.97 eV. The atoms then move, by 2.7 amu^½ Å in mass-weighted distance, and give 0.17 eV to phonons, so the emission peaks at 0.80 eV. By the forces that set off that motion, the phonons' mean energy is 17 meV, and so the Huang–Rhys factor is 9.7. That makes the band 0.13 eV wide at half its height in the cold, and 0.22 eV at 300 K. The two states' parabolas cross 0.96 eV up, which is the classical barrier to capture without light. Any error in DD-RSH-CAM's gap passes into these energies. Stiff modes rule the phonons' mean energy, so the Huang–Rhys factor is a lower bound. This isn't the light of a transition within Ru's own d or f shells, which wasn't calculated. This hybrid's light, as it's calculated here, wasn't checked against measurement.", "Each layer's mean position in its plane was held, since in a supercell one defect can make whole layers slide, as it couldn't in a large crystal. Where Ru has a partly filled d or f shell, its levels are less sure, since its starting structures and spins come from semilocal functionals, and a hybrid too can misplace such a shell. That near the valence-band top, and at so high a charge, (+2/+1) may not lie in the gap at all, given the error of the correction for the cell's size. No sure result came of the search for a distortion that traps a hole at a charge of −2, so a lower state at a charge of −1 may have been missed."]}, "run_times": ["HSE06 single point, with a search for lower states, in our DFT code (54 atoms): 324 s on 8 vCPUs (AMD EPYC).", "HSE06 relaxation, with a search for lower states, in our DFT code, 7 runs (54 atoms): 204 to 1,755 s each on 8 vCPUs (AMD EPYC, Intel Xeon).", "HSE06 band edges of the host in our DFT code, 2 runs (6 atoms): 7 to 9 s each on 16 vCPUs (AMD EPYC).", "HSE06 relaxation of the host's own cell in our DFT code (6 atoms): 26 s on 8 vCPUs (Intel Xeon).", "DD-RSH-CAM single point, with a search for lower states, in our DFT code (54 atoms): 507 s on 8 vCPUs (AMD EPYC).", "DD-RSH-CAM relaxation, with a search for lower states, in our DFT code, 7 runs (54 atoms): 276 to 1,942 s each on 8 vCPUs (AMD EPYC, Intel Xeon).", "DD-RSH-CAM band edges of the host in our DFT code, 2 runs (6 atoms): 6 to 12 s each on 16 vCPUs (AMD EPYC).", "DD-RSH-CAM relaxation of the host's own cell in our DFT code (6 atoms): 17 s on 8 vCPUs (Intel Xeon).", "HSE06 single point, with a search for lower states, in our DFT code (54 atoms): 15 s on one H200.", "DD-RSH-CAM single point, with a search for lower states, in our DFT code (54 atoms): 14 s on one H200.", "HSE06 single point of a reference in our DFT code, 2 runs (1 to 2 atoms): 29 to 35 s each on 8 vCPUs (AMD EPYC, Intel Xeon).", "r²SCAN+rVV10 single point, with a search for lower states, in our DFT code, 5 runs (54 atoms): 111 to 160 s each on 8 vCPUs (AMD EPYC, Intel Xeon).", "r²SCAN+rVV10 single point of a reference in our DFT code, 2 runs (1 to 2 atoms): 3 to 4 s each on 8 vCPUs (AMD EPYC).", "G₀W₀ of the host in our DFT code (6 atoms): 12 s on 16 vCPUs (AMD EPYC).", "G₀W₀ of a doped supercell in our DFT code, 2 runs (54 atoms): 66 to 71 s each on 16 vCPUs (AMD EPYC)."]}